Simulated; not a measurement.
{"formula": "PtSnO4", "space_group": "I4_1md", "property": "refractive index and optical absorption", "method": {"name": "r²SCAN by independent particles, moved to HSE06's gap, without excitons, local fields, phonons or spin–orbit coupling", "program": "dft", "known_error": "In our tests on 54 crystals with direct gaps over 1.2 eV, it missed the refractive index measured below the gap by 3% on average, while Abbe numbers were about a quarter too high, and absorption near the edge was often only half the measured."}, "notes": ["If this gap lies between the filled and the empty d levels of Pt, excitations within that shell can absorb light far below it.", "The onsets share the error of HSE06's gap. We have no test on such crystals, and in our tests on nine compounds of Pd, Pt or Ir without moments, none an oxide, fluoride or chloride, HSE06 missed the measured gap by 0.3 eV on average, either way.", "Coordinates of k are in the reciprocal axes of the conventional cell.", "The remaining notes are on the crystal's structure and ground state.", "In our tests on compounds of Rh, Ir, Pd, Pt or Au with oxygen or a halogen, the gap in r²SCAN was typically 30 to 50% narrower than HSE06's, which may itself be too wide."], "caution": "Some of these results are doubtful; see the notes after them.", "values": {"refractive_index_at_long_wavelengths": 2.36, "electronic_permittivity": 5.58, "refractive_index_at_589_nm": 2.48, "refractive_index_at_589_nm_by_polarisation": {"across c": 2.43, "along c": 2.56}, "birefringence_at_long_wavelengths": 0.129, "birefringence_at_589_nm": 0.124, "abbe_number": null, "onset_of_direct_absorption_at_1_per_μm_eV": 2.97, "onset_above_band_gap_eV": 0.35, "onset_of_direct_absorption_at_10_per_μm_eV": 3.48, "direct_absorption_at_589_nm_per_μm": 0, "efficiency_of_an_ideal_solar_cell_0.5_μm_thick_by_direct_absorption_percent": 4.8}, "structure": {"cell": {"a": 6.564, "c": 6.4}, "sites": [["Pt", "4a", 0, 0, 0], ["Sn", "4a", 0, 0, 0.4945], ["O", "8b", 0, 0.3073, 0.0001], ["O", "8b", 0, 0.309, 0.4929]], "relaxed_in": "r²SCAN", "starting_structure": "a calculated one, made by putting other elements into a structure from the Materials Project or the Crystallography Open Database and relaxing it with the learned potential PET-OMat"}, "ground_state": {"method": "r²SCAN", "program": "dft", "energy_above_hull_meV_per_atom": 18, "magnetic_order": "none"}, "notes_on_the_results": {"notes": ["Every transition is moved up by 1.36 eV, which makes the least direct gap 2.65 eV, as in HSE06. The band gap in HSE06 is 2.62 eV, and without phonons nothing is absorbed between the two.", "The transition across r²SCAN's least direct gap, at a point near k = (0, 0, 0.83), is forbidden or nearly so: its Kane energy 2|p|²/m is under 0.01 eV. The first transition at that point whose mean Kane energy is 1 eV or more lies 2.53 eV higher.", "Direct absorption that is under 1 per μm, but can still matter in a thick piece, begins at the least direct gap of 2.65 eV.", "Some polarisation reaches 1 per μm at 2.95 eV, and at 3.11 eV all of them do, a spread of 0.16 eV. By axis, it is first reached at 2.95 eV across c and 3.11 eV along c.", "Up to 10 eV, the mean ε₂, smoothed, has peaks of 2.0 at 3.6 eV, 5.6 at 5.0 eV and 9.5 at 6.5 eV.", "The mean index rises by 0.1064 from 656 to 486 nm, for an Abbe number of 13.9, which doesn't count, since the crystal absorbs at or near those wavelengths.", "Sunlight (AM1.5G) offers 4.8 mA/cm² above the band gap of 2.62 eV, of which a film 500 nm thick on a mirror, with no reflection at its front, absorbs 2.2. With only the radiative loss of a perfect absorber with that gap, a film's efficiency would be 4.8%. That is as uncertain as the absorption near the edge.", "The shift exceeds the gap that it corrects, so the strength of the absorption near the edge is uncertain. If p, d or f levels of Pt form a band edge, spin–orbit coupling mixes them, which can brighten a weak or forbidden transition, though not one that parity forbids, and can shrink the spread between polarisations.", "Spin–orbit coupling, which is left out, widens the least direct gap by 0.08 eV, and may move the onsets by as much."]}, "run_times": {"this_property": ["HSE06 single point with band energies (12 atoms, 5×5×5 k-mesh, bands at 7 k-points): 45 s on 16 vCPUs (AMD EPYC).", "r²SCAN single point with independent-particle optics, 2 runs (12 atoms, 5×5×5 k-mesh): 13 s (1 k-point for the optics, 26 empty bands) and 2.5 min (43 empty bands) on 4 vCPUs (AMD EPYC).", "Together these used 23 vCPU-minutes."]}}